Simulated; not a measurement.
{"formula": "TaPd6Ag3", "space_group": "P2_1/m", "property": "Bader charges", "method": {"name": "r²SCAN, with Bader's analysis of the density", "program": "our DFT code", "known_error": "In our tests on over 100 crystals, our DFT code's and VASP's mean charges of an element differed by 0.01 e in the median, and by about 0.3 e at most, in perchlorates, where our DFT code's match a calculation with all the electrons."}, "notes": ["Sites are numbered by element in the order of the structure's list, and are given only where an element's atoms differ by 0.05 e or more.", "A Bader charge is not an oxidation state: in a salt it's usually smaller, and in an alloy it also counts how the atoms share the space.", "Our own script averages the atoms' charges, and gives any maximum of the density on a bond between two like atoms of a non-metal or metalloid to those atoms.", "Electrons between the atoms, as in an electride, count as an atom's unless the density has a maximum there.", "The values leave out spin–orbit coupling."], "values": {"mean_charges_e": {"Ta": 1.64, "Pd": -0.32, "Ag": 0.09}, "charges_of_unlike_sites_e": {"Pd1": -0.48, "Pd2": -0.25, "Pd3": -0.15, "Pd4": -0.47, "Pd5": -0.29, "Pd6": -0.25}, "mean_basin_volumes_Å3": {"Ta": 12.7, "Pd": 16.4, "Ag": 16.0}}, "structure": {"cell": {"a": 8.753, "b": 4.031, "c": 9.008, "beta": 92.31}, "sites": [["Ta", "2e", 0.0634, 0.25, 0.3732], ["Pd", "2e", 0.1328, 0.25, 0.6851], ["Pd", "2e", 0.3464, 0.25, 0.302], ["Pd", "2e", 0.5511, 0.25, 0.8997], ["Pd", "2e", 0.7713, 0.25, 0.5018], ["Pd", "2e", 0.8479, 0.25, 0.7978], ["Pd", "2e", 0.9518, 0.25, 0.1029], ["Ag", "2e", 0.2503, 0.25, 0.9965], ["Ag", "2e", 0.4494, 0.25, 0.5996], ["Ag", "2e", 0.6519, 0.25, 0.2024]], "relaxed_in": "r²SCAN", "starting_structure": "a calculated one from the Alexandria database"}, "ground_state": {"method": "r²SCAN", "program": "our DFT code", "energy_above_hull_meV_per_atom": 40, "magnetic_order": "none"}, "run_times": {"this_property": ["Our DFT code, r²SCAN single point with Bader charges (20 atoms, 300 k-points): 47 s on 16 vCPUs (Intel Xeon)."]}}